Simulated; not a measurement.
{"formula": "C4N6", "space_group": "Cmce", "property": "relaxed structure and formation energy", "method": {"name": "r²SCAN+rVV10", "program": "dft", "known_error": "On crystals of molecules or chains in our tests, it missed measured formation enthalpies by 0.07 eV per atom and volumes by 3% on average."}, "notes": ["The hull is built from a list of measured and predicted phases of these elements, in the same method. Most of those were relaxed by a learned potential and then loosely by DFT, which in a few left the potential's cell as it was.", "The cohesive energy is relative to free atoms, and not to free molecules.", "A label such as C1 counts that element's sites, in the structure's order.", "The formation energy is relative to graphite and N₂ molecules.", "A real form can lie above another if it is made at high pressure or temperature. DFT can also misrank two forms, as r²SCAN puts rutile above anatase, and hcp Co above bcc."], "caution": "Some of these results are doubtful; see the notes after them.", "values": {"formation_energy_eV_per_atom": 0.684, "energy_above_hull_meV_per_atom": 712, "cohesive_energy_eV_per_atom": 5.28, "band_gap_eV": 1.61, "gap_is_direct": true, "least_direct_gap_eV": 1.61, "density_g_per_cm3": 1.65, "volume_Å3_per_atom": 13.32, "magnetic_order": "none", "dimensions_of_bonding": 0, "is_polar": false, "nearest_neighbours_Å": {"C–N": 1.15, "N–N": 1.31}, "neighbours": {"C1": "2 N at 1.34 Å and 1 C at 1.43 Å", "C2": "1 N at 1.15 Å and 1 C at 1.43 Å (N–C–C 176°)", "N1": "1 C at 1.15 Å", "N2": "1 N at 1.31 Å and 1 C at 1.34 Å (N–N–C 116°)"}, "lowest_mixture_of_other_formulas": [{"formula": "N2", "space_group": "P4_2/mnm", "share_of_atoms": 0.6, "formation_energy_eV_per_atom": -0.047, "structure_is_from": "the Materials Project"}, {"formula": "C", "share_of_atoms": 0.4}], "energy_above_that_mixture_meV_per_atom": 712}, "measured": ["Measured at 150 K: a = 6.674 Å, b = 9.034 Å and c = 9.428 Å (Vo et al., The Journal of organic chemistry, 2014; COD 4029897). The relaxed volume is 6.3% smaller. In the measured cell, the relaxed fractional coordinates put every atom within 0.12 Å of its measured place.", "Measured: volume 14.21 Å³/atom (150 K, diffraction)."], "structure": {"cell": {"a": 6.446, "b": 8.697, "c": 9.505}, "sites": [["C", "8f", 0, 0.1203, 0.0719], ["C", "8f", 0, 0.2525, 0.161], ["N", "8f", 0, 0.1462, 0.7391], ["N", "16g", 0.1863, 0.063, 0.0373]], "relaxed_in": "r²SCAN+rVV10", "before_relaxation": {"source": "a measured one from the Crystallography Open Database", "space_group": "Cmce", "cell": {"a": 6.674, "b": 9.034, "c": 9.428}, "sites": [["C", "8f", 0, 0.1137, 0.0751], ["C", "8f", 0, 0.2426, 0.1662], ["N", "8f", 0, 0.159, 0.7417], ["N", "16g", 0.1804, 0.0604, 0.0396]]}}, "notes_on_the_results": {"notes": ["DFT reaches this structure both by itself and after a learned potential has taken the relaxation's first steps. No distortion of lower symmetry was looked for, except any that an order of spins or orbitals brings, so the crystal may be unstable against one.", "Its volume ends 6% smaller than in the measured structure from which it began. The calculation leaves out thermal and zero-point expansion.", "The strongest bonds, judged by their lengths, form separate C₄N₆ groups, and the shortest contact between those is C–N at 2.93 Å.", "Another structure of this formula, one from the Materials Project in space group Cmc2_1, whose strongest bonds, judged by their lengths, form a three-dimensional network, lies 28 meV per atom below the crystal. That structure has a formation energy of 0.656 eV per atom and 6.6 Å³ per atom, and is listed with 10 atoms in its primitive cell. On its own mesh of k-points, that structure's gap is 0.4 eV in r²SCAN+rVV10 (a full calculation may find another magnetic order, and a gap that differs by about 1 eV). The Materials Project or the COD lists a sample in that space group.", "No moments survive from a start with parallel spins.", "The band gap is direct, at the zone-boundary point k = (0, 1, 0). Here k is in the reciprocal axes of the conventional cell.", "In our tests on crystals of molecules, so narrow a gap in r²SCAN+rVV10 was typically 25 to 40% narrower than HSE06's, which may itself be too narrow."]}, "run_times": {"relaxation_and_ground_state": ["r²SCAN+rVV10 single point, 2 runs (20 atoms, 32 k-points, spin-polarised): 35 to 36 s each on 4 vCPUs (AMD EPYC).", "r²SCAN+rVV10 relaxation, 4 runs (20 atoms): from 15 s (144 k-points, 2 steps) to 99 s (32 k-points, 16 steps) on 16 vCPUs, summing to 2.8 min.", "r²SCAN+rVV10 single point with band energies (20 atoms, 48 k-points, bands at 63 k-points): 12 s on 16 vCPUs (AMD EPYC).", "r²SCAN+rVV10 single point with band energies (20 atoms, 48 k-points, bands at 4 k-points): 18 s on 4 vCPUs (Intel Xeon).", "Together these used 54 vCPU-minutes."]}}